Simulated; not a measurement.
{"formula": "BiGaTeO6", "space_group": "P312", "property": "point defect", "of": {"defect": "Cr on Ga's site"}, "method": {"name": "DD-RSH-CAM supercell at one k-point, with the atoms held where r²SCAN left them after a search in PBEsol, and corrected for its size", "program": "Our DFT code for the hybrid's energies, with VASP 6.6.1 for the search and the defect's orbitals, our DFT code for the band gap and the permittivities, and pydefect 0.10.1 for the correction", "known_error": "Only four levels of V to Ni in semiconductors were checked, which were 0.5 eV from measured ones on average and up to 1.2. Those checks against measurement, and any on this hybrid's levels in the notes, took its energies from VASP, and weren't repeated with our DFT code's, which are used here."}, "notes": ["Charges from +3 to −3 were calculated, in a supercell of 72 atoms whose images lie 10.0 Å apart. There, at one mean-value k-point, away from Γ, VASP relaxed 37 defect structures with PBEsol, and then, with r²SCAN, the best at each charge that the defect held. A relaxation stops, often at its first step in the second functional, once it is predicted to gain under 4 meV more in the first or 8 meV in the second, and that gain is counted. One that runs out of steps may have up to 50 meV left. The size correction (after Kumagai and Oba) uses a static permittivity of 22 to 29 by axis.", "Only the nearest neighbours are listed, so longer bonds may be left out.", "The remaining notes are on the crystal's structure and ground state.", "With spin–orbit coupling a gap in r²SCAN is usually too narrow, so it needn't be nearer the real one than the gap without."], "caution": "Some of these results are doubtful; see the notes after them.", "structure": {"cell": {"a": 5.163, "c": 5.01}, "sites": [["Bi", "1a", 0, 0, 0], ["Ga", "1d", "1/3", "2/3", 0.5], ["Te", "1f", "2/3", "1/3", 0.5], ["O", "6l", 0.3741, 0.0073, 0.2854]], "relaxed_in": "r²SCAN", "starting_structure": "a calculated one from the Open Quantum Materials Database"}, "values": {"host_band_gap_eV": 4.43, "stable_charges": null, "transition_levels": [{"charges": "+1/0", "above_valence_band_eV": 0.27, "below_conduction_band_eV": 4.16}, {"charges": "0/-2", "above_valence_band_eV": 3.79, "below_conduction_band_eV": 0.64}, {"charges": "-2/-3", "above_valence_band_eV": null, "below_conduction_band_eV": null}]}, "ground_state": {"method": "r²SCAN", "program": "our DFT code", "energy_above_hull_meV_per_atom": 0, "magnetic_order": "none"}, "notes_on_the_results": {"notes": ["VASP then ran DD-RSH-CAM on seven of the defect's structures and on the perfect cell, with the atoms held. Those are the states that were stable in r²SCAN or might become so, with any other spin that lay lowest in PBEsol but that neither of the two could hold, and the hybrid hasn't tested any other charge. The valence-band top is the perfect cell's highest level, moved by r²SCAN's step from its k-point to the true top, and the gap of 4.4 eV is DD-RSH-CAM's by our DFT code. These values leave out spin–orbit coupling, which narrows the ground state's gap by 0.53 eV. DD-RSH-CAM's share of exact exchange falls from 100% at short range to 22% at long range, which is the inverse of the crystal's electronic permittivity, and is half way between at 0.3 Å. Our DFT code then ran each of VASP's DD-RSH-CAM supercells again, with its own PAW files, starting from VASP's spins, and sought no other spin. The hybrid's energies and forces, the potentials for its size corrections and the perfect cell's levels are all our DFT code's. VASP's runs give only the shapes and heights of the defect's orbitals, which decide whether a state counts, and the atoms' shares of the spin.", "The study in r²SCAN has these doubts. At a charge of −3, but for the move of the conduction-band bottom to HSE06's, electrons are bound hardly more deeply than in the perfect crystal, if at all, and may lie on the host. So that charge isn't counted. Whether a charge more negative than −2 is stable isn't known, since that turns on an energy that this method can't give. The hybrid ran only on its structures, so a level beside a charge of −3 isn't settled here either.", "As the Fermi level rises through the gap, the defect's charge seems to go from +1 to 0, then −2, then −3. (+1/0) lies 0.27 eV above the valence-band top and 4.16 eV below the conduction-band bottom. (0/−2) lies 3.79 eV above the valence-band top and 0.64 eV below the conduction-band bottom. It takes more than one electron at once (negative U), and there the charge −1 lies 0.43 eV higher. (−2/−3) isn't settled, and came out 4.36 eV above the valence-band top and 0.07 eV below the conduction-band bottom.", "Counting from the valence-band top, the study from r²SCAN's energies, in HSE06's gap of 3.6 eV, has (+2/+1) at 0.28 eV; (+1/0) at 0.97 eV; (0/−2) at 3.04 eV; (−2/−3) at 3.49 eV. That puts (+2/+1) 3.30 eV, (+1/0) 2.61 eV, (0/−2) 0.54 eV and (−2/−3) 0.09 eV below HSE06's conduction-band bottom. Not all of that study's levels are settled. That study's figures are by VASP.", "At a charge of +1, with two unpaired electrons and 87% of the atoms' spin on one Cr, it has 6 O at 1.84 to 1.98 Å, where Ga had 6 O at 1.98 Å. At a charge of 0, with three unpaired electrons and 97% of the atoms' spin on one Cr, it has 6 O at 1.97 Å, where Ga had 6 O at 1.98 Å. At a charge of −2, with three unpaired electrons and 96% of the atoms' spin on one Cr, it has 6 O at 1.94 to 2.00 Å, where Ga had 6 O at 1.98 Å. At a charge of −3, with four unpaired electrons and 72% of the atoms' spin on one Cr, it has 6 O at 1.94 to 1.99 Å, where Ga had 6 O at 1.98 Å.", "In DD-RSH-CAM some of the charge is in a band at a charge of +2, so that state is left out.", "At a charge of −2, DD-RSH-CAM leaves a force of 0.7 eV/Å, net of any in the perfect cell, on an atom, so that state might gain up to some tenths of an eV by relaxing.", "At a charge of −3 at least one starting structure didn't settle, or rearranged the whole cell, and is left out. Where Cr has a partly filled d or f shell, its levels are less sure, since its structures and spins come from semilocal functionals, and a hybrid too can misplace such a shell. That near the conduction-band bottom, and at so high a charge, (−2/−3) may not lie in the gap at all, given the error of the correction for the cell's size.", "These further numbers aren't settled. A state at a charge of +2 isn't counted, since some of the charge is in a band. If it is counted, then by DD-RSH-CAM's own states, at +3, +2, +1, 0, −1, −2 and −3, (+2/+1) lies 0.02 eV above the valence-band top. The energy of so spread a hole depends on the cell. At its one k-point, the perfect crystal's highest filled level lies 0.18 eV below the valence-band top, and the hole gains up to 0.39 eV by exchange with itself.", "In r²SCAN another spin lay about as low at a charge of −3. The hybrid may not have been run with that spin, so such a charge may be more stable than it seems here.", "In the study in r²SCAN, the last electron at a charge of −2 is bound hardly more deeply, if at all, than one that traps itself in the perfect crystal, which gains 0.61 eV with its self-interaction avoided. So it may belong or pass to the host, and that charge may not be stable. In our tests on nine oxides of Zn, Cd or main-group metals, DD-RSH-CAM's gap was always wider than the measured one, by 0.7 eV on average. So this gap may be too wide, and levels may lie nearer one edge or both than is given.", "The remaining notes are on the crystal's structure and ground state.", "Without spin–orbit coupling, a wide gap in r²SCAN of an oxide of Bi is typically within about 10% of the measured edge of absorption."]}, "run_times": {"this_property": ["Our DFT code, r²SCAN DFPT permittivity and Born charges with their ground state (9 atoms, 96 k-points, further k-points of its own for the field's response): 29 s on 4 vCPUs (AMD EPYC).", "Our DFT code, RPA@r²SCAN dielectric matrix at one q-point with its ground state (9 atoms, 2×2×2 k-mesh, 1,038 empty bands, 150 eV screening cutoff): 14 s on 16 vCPUs (AMD EPYC).", "Our DFT code, DD-RSH-CAM single point (9 atoms, 96 k-points): 28 s on 16 vCPUs (AMD EPYC).", "Our DFT code, DD-RSH-CAM's screened stand-in single point with band energies (9 atoms, 96 k-points, bands at 3 k-points): 50 s on 16 vCPUs (AMD EPYC).", "Our DFT code, r²SCAN single point (9 atoms, 96 k-points): 7 s on 4 vCPUs (AMD EPYC).", "Our DFT code, HSE06 single point with band energies (9 atoms, 96 k-points, bands at 3 k-points): 39 s on 16 vCPUs (AMD EPYC).", "Our DFT code, r²SCAN single point with band energies (9 atoms, 6×6×6 k-mesh, bands at 4 k-points): 10 s on 4 vCPUs (AMD EPYC).", "Our DFT code, r²SCAN DFPT Γ-point phonons, permittivity and Born charges with their ground state (9 atoms, 96 k-points, further k-points of its own for the field's response): 17 s on 16 vCPUs (AMD EPYC).", "pydefect, finite-size charge corrections, 53 runs: 2 to 4 s each on 4 vCPUs, summing to 2.2 min.", "Our DFT code, DD-RSH-CAM single point of a supercell, 8 runs (72 atoms, 1 k-point): from 2.7 min to 19 min (spin-polarised) on 4 vCPUs (Intel Xeon), summing to 75 min.", "Its runs, timed or not, include those on the perfect crystal, and the semilocal search for the defect's structures."]}}